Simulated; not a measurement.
{"formula": "FrGdZnSe3", "space_group": "Cmcm", "property": "Mössbauer parameters", "of": {"nucleus": "155Gd"}, "method": {"name": "r²SCAN+rVV10", "program": "dft", "known_error": "In our tests its isomer shifts missed 17 measured ones by 0.02 mm/s on average, of a range of 0.7."}, "notes": ["The parameters are for atoms at rest. Velocities are for the γ ray of 86.5 keV. The coupling is eQVzz, for the ground level's tabulated quadrupole moment Q of +1270 mb (Stone, IAEA, INDC(NDS)-0833, 2021).", "The isomer shift is against a source in SmPd₃, from the density at the nucleus by a straight line that is fitted to the measured shifts of 17 sites. Thirteen of those sites are in closely related silicides, and none is in an oxide. In our tests on three metals, Vzz was 0.4 to 1.6 times the measured one.", "Spin–orbit coupling is left out, which can move the gradients at and beside Gd. In our tests it moved some heavy elements' by next to nothing, and Bi's in Bi₂Se₃ by over half.", "The gradients are those of the magnetic state, whose order, uneven filling of the orbitals or slight distortion can give a site a gradient or an asymmetry that the structure's symmetry forbids.", "The remaining notes are on the crystal's structure and ground state.", "Nearly all the compounds of Fr from which the hull is built are copies of like elements' compounds, so a missing competing phase is likelier than usual.", "The gap in r²SCAN+rVV10 is typically 20 to 30% too narrow, by our tests.", "With spin–orbit coupling a gap in r²SCAN+rVV10 is usually too narrow, so it needn't be nearer the real one than the gap without.", "r²SCAN+rVV10 can choose the wrong magnetic order, or give one to a crystal that really has none."], "caution": "The crystal's structure or ground state is in some doubt; see the notes after the results.", "values": {"sites": {"Gd": {"isomer_shift_mm_per_s": 0.51, "quadrupole_coupling_mm_per_s": 2.44, "Vzz_1e21_V_per_m2": 5.53, "asymmetry": 0.3, "Vzz_axis": "towards a neighbouring Se"}}}, "structure": {"cell": {"a": 4.167, "b": 16.111, "c": 11.011}, "sites": [["Fr", "4c", 0, 0.26, 0.25], ["Gd", "4a", 0, 0, 0], ["Zn", "4c", 0, 0.5406, 0.25], ["Se", "4c", 0, 0.948, 0.25], ["Se", "8f", 0, 0.3825, 0.5602]], "relaxed_in": "r²SCAN+rVV10", "starting_structure": "a guess, made by putting other elements into another crystal's structure, with its cell estimated from like compounds, by learned potentials and a fit to DFT's volumes"}, "ground_state": {"method": "r²SCAN+rVV10", "program": "dft", "energy_above_hull_meV_per_atom": 0, "magnetic_order": "antiferromagnetic"}, "notes_on_the_results": {"notes": ["No hyperfine field is given, since in our tests at Eu and Gd its contact part was 3 to 8 times the whole measured field.", "The remaining notes are on the crystal's structure and ground state.", "The ground state's band edges weren't searched for again with spin–orbit coupling, so its gap with that may be too wide."]}, "run_times": {"this_property": ["r²SCAN+rVV10 single point with electric field gradients (24 atoms, 72 k-points, spin-polarised): 4.5 min on 16 vCPUs (Intel Xeon)."]}}